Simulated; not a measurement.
{"formula": "Ca6N3HCl2", "space_group": "P-3m1", "property": "band gap", "method": {"name": "HSE06, without phonons or spin–orbit coupling, but for the values that name the coupling", "program": "dft", "known_error": "In our tests on 150 semiconductors to which it gave 1 to 4 eV, HSE06 missed the measured gap by 0.3 eV on average, and was up to about 1 eV too narrow in ionic ones."}, "structure": {"cell": {"a": 3.62, "c": 18.97}, "sites": [["Ca", "2c", 0, 0, 0.2832], ["Ca", "2d", "1/3", "2/3", 0.0648], ["Ca", "2d", "1/3", "2/3", 0.5874], ["N", "1a", 0, 0, 0], ["N", "2d", "1/3", "2/3", 0.3478], ["H", "1b", 0, 0, 0.5], ["Cl", "2d", "1/3", "2/3", 0.826]], "relaxed_in": "r²SCAN", "starting_structure": "a calculated one, made by putting other elements into a structure from the Materials Project or the Crystallography Open Database and relaxing it with the learned potential PET-OMat"}, "values": {"band_gap_eV": 3.28, "gap_type": "direct", "valence_top_at": "L", "conduction_bottom_at": "L", "least_direct_gap_eV": 3.28, "band_gap_with_spin_orbit_eV": 3.28}, "ground_state": {"method": "r²SCAN", "program": "dft", "energy_above_hull_meV_per_atom": 2, "band_gap_eV": 2.62, "magnetic_order": "none"}, "notes_on_the_results": {"notes": ["Spin–orbit coupling doesn't change the gap in r²SCAN on this structure, and so is taken not to change HSE06's."]}, "run_times": {"this_property": ["HSE06 single point with band energies (12 atoms, 98 k-points, bands at 4 k-points): 23 s on 16 vCPUs (AMD EPYC).", "r²SCAN+SOC single point with band energies (12 atoms, 98 k-points, with a search for the band edges over many further k-points): 6 s on 16 vCPUs (AMD EPYC).", "Together these used 7.7 vCPU-minutes.", "Of these, the runs added for a study of the band edges with spin–orbit coupling (methods run: r²SCAN+SOC) used 96 vCPU-seconds.", "A calculation may also rest on runs that weren't added for it."]}}